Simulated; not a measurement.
{"formula": "Cs2PtSb2", "space_group": "Cmcm", "property": "refractive index and optical absorption", "method": {"name": "r²SCAN+rVV10 by independent particles, moved to HSE06's gap, without excitons, local fields, phonons or spin–orbit coupling", "program": "dft", "known_error": "In our tests on 54 crystals with direct gaps over 1.2 eV, it missed the refractive index measured below the gap by 3% on average, while Abbe numbers were about a quarter too high, and absorption near the edge was often only half the measured."}, "notes": ["If p, d or f levels of Pt and Sb form a band edge, spin–orbit coupling mixes them, which can brighten a weak or forbidden transition, though not one that parity forbids, and can shrink the spread between polarisations.", "The onsets share the error of HSE06's gap. In our tests on nine compounds of Pd, Pt or Ir without moments, none an oxide, fluoride or chloride, HSE06 missed the measured gap by 0.3 eV on average, either way.", "Coordinates of k are in the reciprocal axes of the conventional cell.", "The remaining notes are on the crystal's structure and ground state.", "Without spin–orbit coupling, a narrow gap in r²SCAN+rVV10 of a compound of Sb, Te, Hg or Tl can be too wide as well as too narrow."], "caution": "Some of these results are doubtful; see the notes after them.", "values": {"refractive_index_at_long_wavelengths": 3.03, "electronic_permittivity": 9.19, "refractive_index_at_589_nm": 3.15, "refractive_index_at_589_nm_by_polarisation": {"along a": 2.58, "along b": 3.02, "along c": 3.74}, "birefringence_at_long_wavelengths": 0.354, "birefringence_at_589_nm": 1.159, "abbe_number": null, "onset_of_direct_absorption_at_1_per_μm_eV": 1.44, "onset_above_band_gap_eV": 0.21, "onset_of_direct_absorption_at_10_per_μm_eV": 1.52, "direct_absorption_at_589_nm_per_μm": 34, "efficiency_of_an_ideal_solar_cell_0.5_μm_thick_by_direct_absorption_percent": 26.9}, "structure": {"cell": {"a": 7.438, "b": 15.009, "c": 6.873}, "sites": [["Cs", "4c", 0, 0.1972, 0.25], ["Cs", "4c", 0, 0.6042, 0.25], ["Pt", "4a", 0, 0, 0], ["Sb", "8g", 0.1884, 0.9015, 0.25]], "relaxed_in": "r²SCAN+rVV10", "starting_structure": "a calculated one from the Materials Project"}, "ground_state": {"method": "r²SCAN+rVV10", "program": "dft", "energy_above_hull_meV_per_atom": 0, "magnetic_order": "none"}, "notes_on_the_results": {"notes": ["Every transition is moved up by 0.44 eV, which makes the least direct gap 1.43 eV, as in HSE06. The band gap in HSE06 is 1.24 eV, and without phonons nothing is absorbed between the two.", "The transition across r²SCAN+rVV10's least direct gap, at a point near k = (0.54, 0.02, 0.34), is weak: its Kane energy 2|p|²/m is 0.21 eV, as a mean over polarisations (0.50 along a, 0.00 along b and 0.12 along c). The first transition at that point whose mean Kane energy is 1 eV or more lies 0.51 eV higher. But absorption is strong just above that gap, so the transition across the least direct gap doesn't describe the edge.", "Some polarisation reaches 1 per μm at 1.43 eV, and at 1.58 eV all of them do, a spread of 0.15 eV. By axis, it is first reached at 1.43 eV along a, 1.48 eV along b and 1.58 eV along c.", "Up to 8 eV, the mean ε₂, smoothed, has peaks of 11 at 2.0 eV, 8.8 at 2.9 eV and 7.7 at 4.3 eV.", "Light of 589 nm lies above the direct gap, so the index there is the real part of a complex one, which we haven't tested and which can change fast with the wavelength. The mean index doesn't rise from 656 nm to 486, where it is 3.91 and 2.85, so it has no Abbe number.", "Sunlight (AM1.5G) offers 38.3 mA/cm² above the band gap of 1.24 eV, of which a film 500 nm thick on a mirror, with no reflection at its front, absorbs 31.2 by direct transitions. With only the radiative loss of a perfect absorber with that gap, a film's efficiency would be 26.9%.", "Spin–orbit coupling, which is left out, narrows the least direct gap by 0.10 eV, and may move the onsets by as much."]}, "run_times": {"this_property": ["HSE06 single point with band energies (10 atoms, 48 k-points, bands at 7 k-points): 45 s on 16 vCPUs (AMD EPYC).", "r²SCAN+rVV10 single point with independent-particle optics, 2 runs (10 atoms, 90 k-points): 41 s (1 k-point for the optics, 28 empty bands) and 13 min (75 empty bands) on 4 vCPUs (AMD EPYC).", "Together these used 69 vCPU-minutes."]}}